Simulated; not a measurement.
{"formula": "LaYZr2O7", "space_group": "Imma", "property": "electronic permittivity and Born charges", "method": {"name": "HSE06 perturbation theory, with the ions held, on the structure from r²SCAN", "program": "dft", "known_error": "In our tests of HSE06 on 19 crystals without moments, the electronic permittivity was typically 2% from the measured one, and at worst 35% too low."}, "notes": ["The indices and the reflectance, at normal incidence, hold well below the gap and above the vibrations, and the polarisability is by Clausius and Mossotti's relation. A single permittivity is a mean over directions, and the single index and the reflectance follow from the mean electronic permittivity. The principal indices are listed lowest first, and the birefringence is their spread.", "Tensors have x along a and y in the plane of a and b, and a Born tensor is that of the atom at its site's listed position, with a row for each direction of the field. An element's sites are numbered in the structure's order.", "The remaining notes are on the crystal's structure and ground state.", "The gap in r²SCAN is typically 20 to 30% too narrow, by our tests."], "caution": "Some of these results are doubtful; see the notes after them.", "structure": {"cell": {"a": 7.535, "b": 7.528, "c": 10.673}, "sites": [["La", "4a", 0, 0, 0], ["Y", "4c", 0.25, 0.25, 0.25], ["Zr", "4b", 0, 0, 0.5], ["Zr", "4d", 0.25, 0.25, 0.75], ["O", "4e", 0, 0.25, 0.1372], ["O", "4e", 0, 0.25, 0.4155], ["O", "4e", 0, 0.25, 0.8347], ["O", "16j", 0.2088, 0.037, 0.627]], "relaxed_in": "r²SCAN", "starting_structure": "a guess, made by putting other elements into another crystal's structure, and relaxing or resizing it with learned potentials"}, "values": {"electronic_permittivity": 4.14, "refractive_index": 2.03, "principal_refractive_indices": [2.034, 2.035, 2.035], "birefringence": 0.001, "reflectance_below_the_gap": 0.116, "electronic_polarisability_Å3_per_formula_unit": 18.5, "electronic_permittivity_tensor": [[4.14, 0, 0], [0, 4.14, 0], [0, 0, 4.14]], "born_charges_e": [{"site": "La", "mean": 4.06, "tensor": [[4.02, 0, 0], [0, 4.04, 0.07], [0, 0.05, 4.14]]}, {"site": "Y", "mean": 3.93, "tensor": [[4.04, 0, 0.1], [0, 3.88, 0], [0.13, 0, 3.88]]}, {"site": "Zr1", "mean": 5.5, "tensor": [[5.81, 0, 0], [0, 5.23, -0.49], [0, -0.49, 5.45]]}, {"site": "Zr2", "mean": 5.52, "tensor": [[5.15, 0, -0.54], [0, 5.88, 0], [-0.51, 0, 5.53]]}, {"site": "O1", "mean": -2.68, "tensor": [[-2.69, 0, 0], [0, -2.66, 0], [0, 0, -2.69]]}, {"site": "O2", "mean": -2.71, "tensor": [[-1.85, 0, 0], [0, -3.93, 0], [0, 0, -2.34]]}, {"site": "O3", "mean": -2.75, "tensor": [[-3.81, 0, 0], [0, -1.94, 0], [0, 0, -2.5]]}, {"site": "O4", "mean": -2.72, "tensor": [[-2.66, -0.22, -0.65], [-0.23, -2.62, -0.7], [-0.64, -0.72, -2.87]]}]}, "ground_state": {"method": "r²SCAN", "program": "dft", "energy_above_hull_meV_per_atom": 32, "magnetic_order": "none"}, "notes_on_the_results": {"notes": ["The structure's stability wasn't tested in HSE06. In r²SCAN a vibration at Γ is imaginary, at 72i cm⁻¹."]}, "run_times": {"this_property": ["HSE06 single point (22 atoms, 2×2×2 k-mesh): 13 s on 16 vCPUs (AMD EPYC).", "HSE06 DFPT permittivity and Born charges with their ground state (22 atoms, 2×2×2 k-mesh, further k-points of its own for the field's response): 32 s on 16 vCPUs (AMD EPYC).", "Together these used 12 vCPU-minutes."]}}